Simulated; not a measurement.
{"formula": "C4H8K2N4NiO10", "space_group": "P2_1/c", "property": "surface energy and band edges", "of": {"face": "(1 1 -1)", "termination": "K (out of KHO), with O (out of CHON) at 0.16 Å, half a plane of C2O2 at 0.99 Å, H2O2 at 1.30 Å, ON at 1.49 Å, KHO at 1.61 Å, C at 1.72 Å, CHN (out of CHON) at 1.86 Å, HO (out of KHO) at 2.07 Å and HO at 2.26 Å beneath it as cut"}, "method": {"name": "r²SCAN+U+rVV10 (U = 2.4 eV on Ni) on a slab, with HSE06 for the band edges that are marked so", "program": "dft", "known_error": "In our tests on ten faces, ionisation energies were on average 0.4 eV off in HSE06 and 0.8 in r²SCAN, and up to 1.1 and 1.7 too low (MgO), and seven faces' affinities 0.3 and 0.4 eV off on average, and up to 0.9 and 1.2; the surface energy is untested. No slab in those tests had a U."}, "notes": ["The cut isn't flat, but goes round some atoms.", "With a U, the d or f electrons at a face may have several states, and no other was sought.", "The slab is bare and stoichiometric. A learned potential (PET-OMat) chose its cut and starting positions, from which r²SCAN+U+rVV10 relaxed it, with its middle held. A reconstruction may have been missed.", "The remaining notes are on the crystal's structure and ground state.", "In a compound of low-spin Fe, Co or Ni without moments, the gap in r²SCAN+U+rVV10 can be too wide as well as too narrow."], "caution": "Some of these results are doubtful; see the notes after them.", "structure": {"cell": {"a": 3.627, "b": 19.654, "c": 8.156, "beta": 104.91}, "sites": [["K", "4e", 0.0838, 0.2329, 0.6439], ["Ni", "2a", 0, 0, 0], ["C", "4e", 0.2347, 0.6325, 0.5653], ["C", "4e", 0.2724, 0.617, 0.3881], ["O", "4e", 0.0497, 0.5871, 0.7935], ["O", "4e", 0.1613, 0.5375, 0.1767], ["O", "4e", 0.3007, 0.6908, 0.6279], ["O", "4e", 0.3897, 0.6619, 0.3031], ["O", "4e", 0.3889, 0.1361, 0.4734], ["N", "4e", 0.1219, 0.578, 0.6334], ["N", "4e", 0.1574, 0.5549, 0.3426], ["H", "4e", 0.0789, 0.0111, 0.6699], ["H", "4e", 0.2937, 0.6029, 0.8769], ["H", "4e", 0.1978, 0.1002, 0.4384], ["H", "4e", 0.49, 0.142, 0.3712]], "relaxed_in": "r²SCAN+U+rVV10 (U = 2.4 eV on Ni)", "starting_structure": "a measured one from the Crystallography Open Database", "slab": {"atoms": 290, "thickness_A": 17.5, "surface_cell": {"a": 8.03, "b": 19.99, "gamma": 92.0}}}, "values": {"surface_energy_J_per_m2": 0.37, "ionisation_energy_eV": 4.81, "electron_affinity_eV": 2.2, "ionisation_energy_hse06_eV": 5.51, "electron_affinity_hse06_eV": 1.59, "gap_at_face_eV": 2.61, "tensile_surface_stress_averaged_over_directions_N_per_m": 0.1, "outer_atoms_move_out_from_slab_middle_A": {"K": -0.25}}, "ground_state": {"method": "r²SCAN+U+rVV10", "program": "dft", "energy_above_hull_meV_per_atom": 329, "magnetic_order": "none"}, "notes_on_the_results": {"notes": ["The band edges in HSE06 rest on its gap for the crystal, of 3.92 eV. If this gap lies between the filled and the empty d levels of Ni, HSE06 may overstate it, since in pyrite it sets such levels over 1 eV farther apart than GW does (Zhang and Jiang, 2021, Front. Chem. 9, 747972).", "The cut breaks 8.7 K–O (2.73 to 2.97 Å) bonds per nm², besides 2.5 K–O (3.18 Å) contacts and 2.5 H···O (1.64 Å) hydrogen bonds, for the two new faces together.", "Another cut of this face gives 0.43 J/m²."]}, "run_times": {"this_property": ["The learned potential PET-OMat, first guess at the structure, which DFT may not use (58 atoms): 27 s on 4 vCPUs (AMD EPYC).", "The learned potential PET-OMat, screening and relaxations of candidate slabs, 4 runs: from 8.1 min (at most 128 atoms, 1 face) to 23 min (at most 200 atoms, 6 faces) on 16 vCPUs (AMD EPYC), summing to 65 min.", "r²SCAN+U+rVV10 relaxation in a fixed cell, 8 runs (cell with vacuum): from 60 s (174 atoms, 2 k-points, 8 steps) to 3.5 min (290 atoms, 2 k-points, 6 steps) on 16 vCPUs, summing to 14 min.", "r²SCAN+U+rVV10 single point, 15 runs: from 9 s (58 atoms, 24 k-points) to 4.5 min (290 atoms, 6 k-points, cell with vacuum) on 16 vCPUs, summing to 20 min.", "r²SCAN+U+rVV10 single point with band energies, 6 runs: from 7 s (58 atoms, 18 k-points, bands at 1 k-point) to 12 min (290 atoms, 6 k-points, bands at 11 k-points, cell with vacuum) on 16 vCPUs, summing to 22 min.", "HSE06 single point with band energies (58 atoms, 24 k-points, bands at 2 k-points): 93 s on 32 vCPUs (Intel Xeon).", "HSE06 single point, 4 runs (cell with vacuum): from 2.1 min (116 atoms, 4 k-points) to 4.4 min (174 atoms, 2 k-points) on 16 vCPUs, summing to 12 min.", "Together these used 36 vCPU-hours.", "These runs were for 4 cuts of its faces together."]}}